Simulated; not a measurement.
{"formula": "CaB3O4(OH)3", "space_group": "P2_1/c", "property": "band gap under pressure", "method": {"name": "r²SCAN, from cells of slightly less and more volume with the shape and atoms relaxed, at 0 K", "program": "dft", "known_error": "In our tests of r²SCAN on nine mostly stiff crystals without moments, the gap's dE/d ln V was on average 1.0 eV from the measured one and its dE/dP 7 meV per GPa, though a soft crystal's error per GPa can be many times that."}, "notes": ["The remaining notes are on the crystal's structure and ground state.", "The gap in r²SCAN is typically 20 to 30% too narrow, by our tests."], "structure": {"cell": {"a": 7.225, "b": 8.113, "c": 8.356, "beta": 98.13}, "sites": [["Ca", "4e", 0.0745, 0.2074, 0.3869], ["H", "4e", 0.1346, 0.6153, 0.4219], ["H", "4e", 0.3134, 0.5487, 0.116], ["H", "4e", 0.3525, 0.0474, 0.9335], ["B", "4e", 0.2208, 0.648, 0.8878], ["B", "4e", 0.3108, 0.039, 0.168], ["B", "4e", 0.4845, 0.1911, 0.7165], ["O", "4e", 0.0765, 0.7218, 0.3832], ["O", "4e", 0.1684, 0.5452, 0.7455], ["O", "4e", 0.2023, 0.5453, 0.0366], ["O", "4e", 0.2445, 0.0552, 0.994], ["O", "4e", 0.3389, 0.2075, 0.2406], ["O", "4e", 0.4028, 0.7234, 0.8965], ["O", "4e", 0.4906, 0.5499, 0.6927]], "relaxed_in": "r²SCAN", "starting_structure": "a measured one from the Crystallography Open Database"}, "values": {"gap_slope_with_pressure_meV_per_GPa": 119, "gap_slope_with_log_volume_eV": -7.6, "least_direct_gap_slope_with_log_volume_eV": -7.6, "hydrostatic_bulk_modulus_GPa": 64.1}, "ground_state": {"method": "r²SCAN", "program": "dft", "energy_above_hull_meV_per_atom": 0, "band_gap_eV": 6.51, "magnetic_order": "none"}, "notes_on_the_results": {"notes": ["With 2% less and more volume (steps of 0.02 in ln V), and the shape and atoms relaxed, the pressure changes by +1.37 and −1.19 GPa, which is a bulk modulus of 64.1 GPa. Each 1% of volume changes a by 0.25%, b by 0.09% and c by 0.60%, and the angles too.", "The r²SCAN gap changes by +151 meV when squeezed and by −153 meV when stretched, so dE/d ln V is −7.60 eV and dE/dP is 118.5 meV per GPa.", "The gap stays direct, so the least direct gap has nearly the same slope."]}, "run_times": {"this_property": ["r²SCAN relaxation in a fixed cell, 7 runs (56 atoms, 90 k-points): from 25 s (2 steps) to 70 s (8 steps) on 16 vCPUs (AMD EPYC), summing to 5.5 min.", "r²SCAN single point with band energies, 3 runs (56 atoms, 24 k-points, bands at 32 k-points): 15 to 16 s each on 16 vCPUs (AMD EPYC), summing to 46 s.", "Together these used 1.7 vCPU-hours."]}}